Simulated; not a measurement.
{"formula": "Na2Sr3CeS6", "space_group": "C2/m", "property": "spin–orbit splittings at the band edges", "method": {"name": "r²SCAN with spin–orbit coupling", "program": "dft", "known_error": "In our tests on 11 semiconductors with no atom heavier than tellurium, r²SCAN's split-off energies were typically 5% under the measured ones (in Carrier and Wei, arXiv:cond-mat/0403409), while its gaps are usually too narrow, and its spin splittings have had only one test against measurement (Sakano et al., arXiv:1205.3005)."}, "notes": ["The bands, and so the gap, were made self-consistent with spin–orbit coupling, with no atom moved.", "The crystal has an inversion, which with time reversal keeps every level twofold, so no band's spins are split.", "Coordinates of k are in the reciprocal axes of the conventional cell.", "The remaining notes are on the crystal's structure and ground state.", "r²SCAN leaves the 4f electron of trivalent Ce at the Fermi level, which can make an insulator a metal. A partly filled 4f shell has several states in r²SCAN, and a calculation can end in one that is up to 0.1 eV per atom above the lowest.", "The gap in r²SCAN+rVV10 is typically 20 to 30% too narrow, by our tests."], "caution": "The crystal's structure or ground state is in some doubt; see the notes after the results.", "values": {"r²SCAN_gap_without_the_coupling_eV": 1.37, "r²SCAN_gap_with_the_coupling_eV": 1.29, "valence_top_at": "Γ", "conduction_bottom_at": "zone-boundary point k = (0.5, 0.5, 0)", "valence_split_off_energy_eV": 0.059, "valence_spin_splitting_meV": 0, "valence_spin_splitting_coefficient_α_eV_Å": 0, "conduction_spin_splitting_meV": 0, "conduction_spin_splitting_coefficient_α_eV_Å": 0}, "structure": {"cell": {"a": 7.198, "b": 12.453, "c": 7.111, "beta": 109.54}, "sites": [["Na", "4g", 0, 0.1652, 0], ["Sr", "2c", 0, 0, 0.5], ["Sr", "4h", 0, 0.3279, 0.5], ["Ce", "2b", 0, 0.5, 0], ["S", "4i", 0.2668, 0, 0.2374], ["S", "8j", 0.237, 0.3422, 0.237]], "relaxed_in": "r²SCAN+rVV10", "starting_structure": "a calculated one from the Alexandria database"}, "ground_state": {"method": "r²SCAN+rVV10", "program": "dft", "energy_above_hull_meV_per_atom": 26, "magnetic_order": "none"}, "notes_on_the_results": {"notes": ["Without the coupling, the valence edge at Γ has three levels within 60 meV. With it, the second pair of levels there lies 37 meV lower than the first, and the third 90 meV lower. That fits one threefold level which the crystal field has split, with a split-off energy of 59 meV, though the levels' orbitals weren't examined.", "Without the coupling, the conduction edge at the zone-boundary point k = (0, 1, 0.5) has three levels within 193 meV. With it, the second pair of levels there lies 166 meV higher than the first, and the third 231 meV higher. The closest fit to one threefold level has a split-off energy of 108 meV. That doesn't count as a value, since they may be unrelated f levels of Ce.", "The remaining notes are on the crystal's structure and ground state.", "Its Ce comes out tetravalent, with no moment, which is doubtful in a compound without N, O, F or Cl: in our tests Ce was trivalent in all 30 such compounds that had a gap and a measured structure, though most of their formulas ask for that. So the real crystal, if it exists, may have moments on Ce, and then a narrower gap or none, whatever the method's usual error."]}, "run_times": {"this_property": ["r²SCAN single point, 2 runs (12 atoms): 11 s (36 k-points) and 24 s (135 k-points) on 4 vCPUs (Intel Xeon).", "r²SCAN single point with band energies (12 atoms, 36 k-points, bands at 84 k-points): 11 s on 16 vCPUs (Intel Xeon).", "r²SCAN single point with band energies (12 atoms, 36 k-points, bands at 21 k-points): 11 s on 4 vCPUs (Intel Xeon).", "r²SCAN+SOC single point with band energies (12 atoms, 36 k-points, with a search for the band edges over many further k-points): 17 s on 16 vCPUs (Intel Xeon).", "Together these used 11 vCPU-minutes."]}}